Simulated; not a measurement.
{"formula": "Cs2KTlCl4", "space_group": "P2/m", "property": "refractive index and optical absorption", "method": {"name": "r²SCAN+rVV10 by independent particles, moved to HSE06's gap, without excitons, local fields, phonons or spin–orbit coupling", "program": "dft", "known_error": "In our tests on 54 crystals with direct gaps over 1.2 eV, it missed the refractive index measured below the gap by 3% on average, while Abbe numbers were about a quarter too high, and absorption near the edge was often only half the measured."}, "notes": ["If p, d or f levels of Tl form a band edge, spin–orbit coupling mixes them, which can shrink the spread between polarisations.", "The onsets share the error of HSE06's gap. In our tests on ten halides of Tl or Pb, HSE06 without spin–orbit coupling missed the measured gap by 0.3 eV on average, either way.", "In our tests on five halides of Tl or Pb, HSE06's gap with the coupling was 0.4 to 1.0 eV narrower than the measured one.", "Coordinates of k are in the reciprocal axes of the conventional cell.", "The remaining notes are on the crystal's structure and ground state.", "Without spin–orbit coupling, the gap in r²SCAN+rVV10 of a halide of Tl or Pb is typically about 10% too narrow.", "With spin–orbit coupling a gap in r²SCAN+rVV10 is usually too narrow, so it needn't be nearer the real one than the gap without."], "caution": "Some of these results are doubtful; see the notes after them.", "structure": {"cell": {"a": 8.077, "b": 4.647, "c": 8.118, "beta": 109.18}, "sites": [["Cs", "1a", 0, 0, 0], ["Cs", "1e", 0.5, 0.5, 0], ["K", "1f", 0, 0.5, 0.5], ["Tl", "1g", 0.5, 0, 0.5], ["Cl", "2m", 0.2368, 0, 0.7225], ["Cl", "2n", 0.2536, 0.5, 0.2751]], "relaxed_in": "r²SCAN+rVV10", "starting_structure": "a calculated one from the Alexandria database"}, "values": {"refractive_index_at_long_wavelengths": 1.69, "electronic_permittivity": 2.87, "refractive_index_at_589_nm": 1.72, "birefringence_at_long_wavelengths": 0.007, "birefringence_at_589_nm": 0.008, "abbe_number": 32, "onset_of_direct_absorption_at_1_per_μm_eV": 5.07, "onset_above_band_gap_eV": 0.22, "onset_of_direct_absorption_at_10_per_μm_eV": 5.56, "direct_absorption_at_589_nm_per_μm": 0, "efficiency_of_an_ideal_solar_cell_0.5_μm_thick_by_direct_absorption_percent": 0.0}, "ground_state": {"method": "r²SCAN+rVV10", "program": "dft", "energy_above_hull_meV_per_atom": 39, "magnetic_order": "none"}, "notes_on_the_results": {"notes": ["Every transition is moved up by 0.66 eV, which makes the least direct gap 4.99 eV, as in HSE06. The band gap in HSE06 is 4.85 eV, and without phonons nothing is absorbed between the two.", "The transition across r²SCAN+rVV10's least direct gap, at the zone-boundary point k = (0, 0, 0.5), is allowed: its Kane energy 2|p|²/m is 1.14 eV, as a mean over polarisations.", "Some polarisation reaches 1 per μm at 5.01 eV, and at 5.43 eV all of them do, a spread of 0.42 eV. The first polarisation lies nearly perpendicular to the ab plane and the last along b, 90° apart.", "Up to 12 eV, the mean ε₂, smoothed by 0.1 eV, has peaks of 4.3 at 7.0 eV and 3.2 at 10.5 eV.", "Spin–orbit coupling, which is left out, narrows the least direct gap by 0.22 eV, and may move the onsets by as much."]}, "run_times": {"this_property": ["HSE06 single point with band energies (8 atoms, 16 k-points, bands at 3 k-points): 15 s on 16 vCPUs (Intel Xeon).", "r²SCAN+rVV10 single point with independent-particle optics (8 atoms, 54 k-points, 84 bands, k·p interpolation between the k-points): 60 s on 4 vCPUs (Intel Xeon).", "r²SCAN+rVV10 single point with independent-particle optics (8 atoms, 54 k-points, 1 k-point for the optics, 24 empty bands): 38 s on 4 vCPUs (Intel Xeon).", "Together these used 11 vCPU-minutes."]}}